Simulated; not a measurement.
{"formula": "Sm2Ti2O5S2", "space_group": "I4/mmm", "property": "relaxed structure and ground state", "method": {"name": "PBE", "program": "our DFT code", "in_general": "The crystal is relaxed with density functional theory in our DFT code, a plane-wave PAW code, using PBE, a GGA functional, with spin. DFT starts from a learned potential's guess (PET-MAD or PET-OMat) where that lies near the starting structure, and from the starting structure too where the guess goes far. A few collinear magnetic orders are tried wherever a moment survives, and the relaxation keeps the starting symmetry unless such an order lowers it. All this is at 0 K, for perfectly ordered crystals, without zero-point energy, spin–orbit coupling, a Hubbard U or long-range dispersion forces.", "caveats": ["Sm's empty 4f level may really lie below the conduction band, and narrow the gap.", "Holding 4f in the core can leave false steps in formation energy against La and Lu, which keep it in the valence. We haven't measured them in PBE. A frozen 4f shell overstates the lanthanides' contraction. In our r²SCAN tests against measured cells, insulators' volumes were typically 2% too large with Pr or Nd and 1 to 2% too small with Dy to Tm, against 0.5% too large with Y, La or Lu.", "Our PAW files hold the 4f electrons of Sm in the core, as those of a trivalent ion, so its 4f moments and levels are left out unless a method treats that shell by name."]}, "notes": ["Sm is calculated as trivalent, with its 4f electrons held in the core, so their moment and levels are left out. Its PAW file is pslibrary's, regenerated by Quantum ESPRESSO 7.5's atomic code with an added f projector that was set by agreement with VASP.", "Holding 4f in the core can leave false steps in formation energy against La and Lu, which keep it in the valence. We haven't measured them in PBE. A frozen 4f shell overstates the lanthanides' contraction. In our r²SCAN tests against measured cells, insulators' volumes were typically 2% too large with Pr or Nd and 1 to 2% too small with Dy to Tm, against 0.5% too large with Y, La or Lu. Sm's empty 4f level may really lie below the conduction band, and narrow the gap."], "values": {"volume_Å3_per_atom": 15.54, "density_g_per_cm3": 5.25, "formation_energy_eV_per_atom": -2.893, "band_gap_eV": 0.84, "least_direct_gap_eV": 0.84, "magnetic_order_without_4f_moments": "none"}, "structure": {"cell": {"a": 3.837, "c": 23.231}, "sites": [["Sm", "4e", 0, 0, 0.3341], ["Ti", "4e", 0, 0, 0.0778], ["O", "2a", 0, 0, 0], ["O", "8g", 0, 0.5, 0.0974], ["S", "4e", 0, 0, 0.2041]], "relaxed_in": "PBE", "starting_structure": "a measured one from the Crystallography Open Database", "before_relaxation": {"space_group": "I4/mmm", "cell": {"a": 3.819, "c": 22.964}, "sites": [["Sm", "4e", 0, 0, 0.3338], ["Ti", "4e", 0, 0, 0.0781], ["O", "2a", 0, 0, 0], ["O", "8g", 0, 0.5, 0.0975], ["S", "4e", 0, 0, 0.2037]]}}, "measured": ["Measured at an unlisted temperature: a = 3.819 Å and c = 22.964 Å (C. R. Acad. Sci. Paris, T. 1, Serie II 2, 93, 1999; COD 1009075). The relaxed volume is 2.1% larger. In the measured cell, the relaxed fractional coordinates put every atom within 0.01 Å of its measured place."], "notes_on_the_results": {"notes": ["Relaxed Sm₂Ti₂O₅S₂: space group I4/mmm, 11 atoms in the primitive cell, 15.54 Å³ per atom, 5.25 g/cm³", "Neighbours: Sm has 4 O at 2.49 Å and 5 S (4 at 2.85 and 1 at 3.02 Å). Ti has 5 O (1 at 1.81 and 4 at 1.97 Å) and 1 S at 2.94 Å [TiO₅S octahedron, uneven bonds, angles 77 to 103°]. O1 has 2 Ti at 1.81 Å (180° apart). O2 has 2 Ti at 1.97 Å (153° apart) and 2 Sm at 2.49 Å. S has 5 Sm (4 at 2.85 and 1 at 3.02 Å) and 1 Ti at 2.94 Å. The shortest Sm–Ti distance is 3.40 Å, Ti–Ti 3.61 Å and Sm–Sm 3.84 Å.", "Formation energy: −2.893 eV per atom, from rhombohedral Sm (space group R-3m), hcp Ti (space group P6_3/mmc), O₂ molecules and orthorhombic S₈ (space group Fddd).", "Magnetism: no moments survive from a start with parallel spins. Sm's 4f moment is left out, since its 4f electrons are held in the core.", "Band gap (PBE): 0.84 eV, direct, at Γ. The valence bands are as high at the zone-boundary point k = (0, 0, 1), to within 0.01 eV. Here k is in the reciprocal axes of the conventional cell."]}, "run_times": {"this_calculation": ["Our DFT code, PBE single point, 3 runs (11 atoms): from 8 s (256 k-points) to 14 s (392 k-points) on 4 vCPUs (Intel Xeon), summing to 31 s.", "Our DFT code, PBE relaxation (11 atoms, 128 k-points, 8 steps): 40 s on 4 vCPUs (Intel Xeon).", "Our DFT code, PBE single point with band energies, 2 runs (11 atoms, 128 k-points): 7 s (bands at 12 k-points) and 15 s (bands at 91 k-points) on 4 vCPUs (Intel Xeon).", "Together these used 6.2 vCPU-minutes."]}}